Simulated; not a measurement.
{"material": "amorphous Si₅₀B₂₂Mg₁₈Al₁₀ oxide", "nominal_atomic_percent": {"Al": 3.76, "B": 8.27, "Mg": 6.77, "O": 62.41, "Si": 18.8}, "how_its_cells_were_made": "The learned potential PET-MAD-S 1.6 cooled 6 melts of about 100 atoms (starting temperature 3800 to 4500 K) at 110 to 120 K/ps, with its pressure corrected to DFT's, to 45% of their starting temperature, and then to 300 K in a few ps. VASP, in r²SCAN+rVV10 without spin, then relaxed each glass's atoms and volume at 0 K. Springs kept the hot anions from pairing. So fast a quench leaves more disorder than a real glass has, and the composition may really crystallise or unmix.", "cell": "Number 4 of 6. One cell's values scatter about the glass's.", "atoms_in_the_cell": {"Al": 4, "B": 8, "Mg": 6, "O": 62, "Si": 19}, "structure": {"method": "A learned potential's quench, last relaxed in r²SCAN+rVV10 by our DFT code.", "cubic_cell_side_angstrom": 11.008, "positions_angstrom": {"Al": [[6.06, 8.24, 5.78], [1.57, 10.97, 0.11], [7.19, 4.41, 4.19], [1.47, 10.32, 6.36]], "B": [[7.51, 0.01, 1.13], [5.93, 6.71, 3.36], [10.53, 10.79, 2.28], [6.93, 10.31, 5.16], [5.98, 3.34, 10.88], [9.87, 4.91, 10.7], [7.84, 5.84, 9.16], [10.26, 6.54, 1.48]], "Mg": [[4.77, 5.46, 6.06], [1.49, 3.42, 10.49], [6.81, 5.87, 0.7], [9.3, 8.79, 0.19], [0.27, 9.0, 8.52], [4.45, 3.95, 1.62]], "O": [[7.8, 8.58, 3.33], [1.12, 0.24, 4.99], [5.02, 2.42, 0.45], [6.57, 10.08, 1.51], [0.82, 10.9, 7.92], [1.51, 4.84, 3.36], [10.14, 8.71, 4.62], [0.65, 2.54, 7.76], [4.21, 1.48, 5.39], [4.7, 5.65, 0.67], [9.61, 9.48, 9.4], [3.24, 5.95, 5.08], [3.16, 4.64, 9.8], [2.31, 6.78, 0.23], [7.71, 7.77, 0.83], [10.01, 4.38, 6.86], [10.01, 5.3, 1.06], [6.72, 6.58, 9.56], [1.18, 2.2, 3.24], [5.6, 7.7, 2.43], [3.22, 0.43, 0.33], [10.83, 7.52, 0.65], [5.29, 0.2, 7.39], [9.75, 1.11, 9.03], [7.56, 10.98, 8.49], [3.18, 10.14, 6.36], [0.48, 0.08, 1.43], [1.42, 4.18, 5.87], [2.41, 3.54, 1.23], [10.16, 0.55, 3.36], [7.47, 0.35, 4.53], [3.62, 2.2, 9.28], [5.86, 9.05, 8.99], [6.76, 3.92, 0.75], [7.46, 9.31, 5.89], [8.11, 5.37, 5.28], [5.46, 0.4, 9.99], [10.58, 2.33, 5.34], [5.74, 3.71, 9.57], [9.8, 9.58, 2.09], [0.66, 6.59, 5.0], [1.09, 1.37, 10.09], [7.78, 1.07, 1.91], [9.68, 7.03, 6.62], [6.52, 5.55, 2.92], [7.95, 5.57, 7.86], [10.74, 4.14, 10.12], [5.76, 6.94, 4.69], [5.46, 10.03, 5.11], [0.65, 7.24, 9.16], [7.98, 2.93, 3.76], [3.62, 3.27, 3.41], [5.63, 3.86, 4.94], [4.32, 4.2, 7.42], [0.7, 8.75, 6.6], [8.65, 5.48, 10.21], [5.68, 1.81, 3.29], [4.19, 7.06, 9.44], [8.29, 10.79, 0.01], [9.81, 6.98, 2.7], [5.54, 7.27, 7.16], [1.37, 9.31, 10.5]], "Si": [[9.41, 8.45, 3.24], [7.29, 1.55, 3.39], [8.97, 5.56, 6.6], [0.16, 3.37, 6.44], [6.88, 8.56, 1.96], [6.01, 10.63, 8.7], [4.24, 1.31, 10.52], [8.83, 10.88, 9.45], [1.79, 5.43, 4.87], [2.05, 3.45, 2.78], [10.83, 7.73, 5.72], [1.12, 7.68, 10.59], [4.77, 2.61, 4.37], [4.44, 0.01, 6.04], [0.26, 1.35, 4.26], [5.58, 7.48, 8.76], [4.23, 3.7, 8.88], [3.6, 6.05, 10.58], [0.32, 1.25, 8.67]]}}, "density": {"method": "The volume that VASP's r²SCAN+rVV10 gave after the learned potential's quench.", "known_error": "It was 4% from the measured density (root mean square) in 45 oxide glasses and dense films.", "g_per_cm3": 2.32}, "thermal_conductivity": {"method": "Calculated by the harmonic theory of Allen and Feldman, in r²SCAN+rVV10 without spin, by our plane-wave PAW DFT code. That relaxed the cell's atoms again at its volume, to 0.003 eV/Å, and found its force constants by perturbation theory, at 500 eV and Γ. They were interpolated to 4×4×4 wavevectors, with the long-ranged forces of the Born charges. A mode's diffusivity sums its couplings to the others by the heat flux, and we gave that sum's delta function a Gaussian's standard deviation of 1.5 meV, which is four spacings of the lower half of the modes. The modes have Bose–Einstein statistics, and the structure is frozen at every temperature. Anharmonicity, the long free paths of sound waves, any electrons' heat and a film's interfaces are left out.", "known_error": "It usually reads low, and it failed its check on films. For about 55 bulk oxide glasses at room temperature, it gave a median 0.8 of the measured value, and 0.65 to 1.1 for eight in ten. About a quarter of those were measured as diffusivities, which we multiplied by our own heat capacities. For 19 oxide and nitride films the median was 0.8 too, but that range was 0.5 to 1.6, and it predicted the changes between one laboratory's films no better than assuming none. In–Zn and In–Ga–Zn oxides read 0.45 to 0.75, and no oxide of Hf or Zr could be checked. Other temperatures are nearly unchecked, and the cold values can be much lower still, as Si₃N₄'s was at 100 K.", "at_300_k_w_per_m_k": 0.816, "along_x_y_and_z_at_300_k_w_per_m_k": [0.772, 0.915, 0.761], "by_temperature_w_per_m_k": {"100 K": 0.414, "150 K": 0.571, "200 K": 0.679, "250 K": 0.758, "300 K": 0.816, "400 K": 0.895, "500 K": 0.945, "600 K": 0.977}}, "dielectric_response": {"method": "Perturbation theory in r²SCAN+rVV10 by our DFT code, on a shifted 2×2×2 mesh, with the ions' part from the harmonic modes at Γ. One soft mode can dominate that part in a cell.", "known_error": "These weren't themselves checked against measurements. In 356 oxide cells both constants were a median 2% above those of a method in VASP, whose static constant erred by about 25% against measured oxides. That one was 1.6 to 1.8 times too high for five of nine films with much La or Zr, and only 0.4 to 0.6 of the four highest measured constants, those of Nb₂O₅, SrTa₂O₆, LaLuO₃ and a bismuth borate.", "electronic_dielectric_constant": 2.27, "static_dielectric_constant": 4.85, "mean_born_charges_e": {"Al": 2.7, "B": 2.13, "Mg": 2.01, "O": -1.61, "Si": 3.16}}, "run_times": ["r²SCAN+rVV10 relaxation, perturbation theory with a field and Allen–Feldman sums in our DFT code (99 atoms): 375 s on 16 vCPUs (AMD EPYC)."]}